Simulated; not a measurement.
{"formula": "KGaF4", "space_group": "Cmcm", "property": "spin–orbit splittings at the band edges", "method": {"name": "r²SCAN with spin–orbit coupling", "program": "dft", "known_error": "In our tests on 11 semiconductors with no atom heavier than tellurium, r²SCAN's split-off energies were typically 5% under the measured ones (in Carrier and Wei, arXiv:cond-mat/0403409), while its gaps are usually too narrow, and its spin splittings have had only one test against measurement (Sakano et al., arXiv:1205.3005)."}, "notes": ["The bands, and so the gap, were made self-consistent with spin–orbit coupling, with no atom moved.", "The crystal has an inversion, which with time reversal keeps every level twofold, so no band's spins are split.", "Coordinates of k are in the reciprocal axes of the conventional cell.", "The remaining notes are on the crystal's structure and ground state.", "The gap of a halide in r²SCAN is typically 25 to 35% too narrow, by our tests."], "values": {"r²SCAN_gap_without_the_coupling_eV": 6.48, "r²SCAN_gap_with_the_coupling_eV": 6.48, "valence_top_at": "zone-boundary point k = (0.5, 0.5, 0)", "conduction_bottom_at": "Γ", "valence_spin_splitting_meV": 0, "valence_spin_splitting_coefficient_α_eV_Å": 0, "conduction_spin_splitting_meV": 0, "conduction_spin_splitting_coefficient_α_eV_Å": 0}, "structure": {"cell": {"a": 3.873, "b": 12.07, "c": 7.532}, "sites": [["K", "4c", 0, 0.2718, 0.25], ["Ga", "4a", 0, 0, 0], ["F", "4b", 0, 0.5, 0], ["F", "4c", 0, 0.0368, 0.25], ["F", "8f", 0, 0.1485, 0.548]], "relaxed_in": "r²SCAN", "starting_structure": "a calculated one from the Open Quantum Materials Database"}, "ground_state": {"method": "r²SCAN", "program": "dft", "energy_above_hull_meV_per_atom": 0, "magnetic_order": "none"}, "notes_on_the_results": {"notes": ["Without the coupling, neither edge is a threefold level that lies clear of the other bands, so no split-off energy is given."]}, "run_times": {"this_property": ["r²SCAN+SOC single point with band energies (12 atoms, 48 k-points, with a search for the band edges over many further k-points): 7 s on 16 vCPUs (Intel Xeon)."]}}